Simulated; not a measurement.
{"formula": "La3Ru2Pd2Ge4", "space_group": "Immm", "property": "optical response and colour of a metal", "method": {"name": "r²SCAN", "program": "dft", "known_error": "In our tests on 21 metals, its reflectance near 633 nm missed the measured one by 4 percentage points in the median, but by 19 to 28 in copper, TiN and AuAl₂, and in an earlier test by 38 in VN."}, "notes": ["The spectrum is that of independent particles, without local fields or spin–orbit coupling. The free electrons' damping isn't calculated, but taken as 0.1 eV. The transitions between bands are smeared by 0.1 eV, and their lifetimes, which would smooth peaks and dips, are left out.", "A reflectance is a flat surface's at normal incidence, and the colour is that of its mirror reflection in daylight. They and ε are means over polarisations. The film is free-standing and has that mean ε, and the sunlight is AM1.5G. The sphere is far smaller than the wavelength, and a value for a range is a mean over photon energy. The dip is the lowest clear local minimum from 390 to 750 nm, and its place is only rough.", "r²SCAN misplaces the f levels of La, so the transitions from or to them are unreliable.", "The lowest plasmon is taken as the first energy at which ε₁ rises through zero with an ε₂ under 2, or under 5 if that zero is sharp. The strongest peak of energy loss can lie far higher. Over 8 eV ε₁ often grazes zero, so the plasmon can be many eV wide, and another zero could have counted. Its energy hasn't been tested against measurement."], "values": {"unscreened_plasma_energy_of_free_electrons_eV": 2.63, "least_unscreened_plasma_energy_over_polarisations_eV": 2.44, "polarisation_of_plasmon_and_onset": "along a", "lowest_plasmon_eV": 12.98, "interband_onset_eV": null, "reflectance_percent": {"450 nm": 40, "550 nm": 44, "633 nm": 42, "650 nm": 42}, "permittivity_at_633_nm": {"ε1": 5.1, "ε2": 13}, "dip_in_reflectance": {"wavelength_nm": 450, "reflectance_percent": 40}, "interband_ε2": {"0.5 eV": 47, "0.75 eV": 44, "1 eV": 35, "1.25 eV": 22, "1.5 eV": 13, "2 eV": 13, "3 eV": 13, "5 eV": 8.8}, "colour_CIELAB": {"L*": 72, "a*": -3, "b*": 3, "C*": 4}, "sunlight_absorbed_by_an_opaque_piece_percent": 49, "daylight_through_a_10_nm_film_percent": 32, "width_of_hyperbolic_range_eV": 0.0, "absorption_of_a_small_sphere_in_water_um2_per_um3": {"400 to 700 nm": 16, "700 to 1350 nm": 7.0}, "mean_interband_ε2_from_800_to_2500_nm": 32}, "structure": {"cell": {"a": 4.284, "b": 4.37, "c": 24.738}, "sites": [["La", "2a", 0, 0, 0], ["La", "4j", 0.5, 0, 0.3476], ["Ru", "4i", 0, 0, 0.2499], ["Pd", "4j", 0.5, 0, 0.0997], ["Ge", "4i", 0, 0, 0.4497], ["Ge", "4j", 0.5, 0, 0.2025]], "relaxed_in": "r²SCAN", "starting_structure": "a calculated one from the Open Quantum Materials Database"}, "ground_state": {"method": "r²SCAN", "program": "dft", "energy_above_hull_meV_per_atom": 0, "magnetic_order": "none"}, "notes_on_the_results": {"notes": ["The free electrons' plasma energy is 2.63 eV (2.9 along a, 2.6 along b and 2.4 along c). The plasmon is given for light polarised along a, where the crystal conducts best. That polarisation's ε₁ first rises through zero at 0.61 eV, but with an ε₂ of 18 that is too damped to count as a plasmon. The lowest zero that is sharp, or has little loss, is the plasmon at 12.98 eV.", "For light polarised along a, the ε₂ of the transitions between bands is already over 1 at 0.3 eV, the lowest energy that is looked at, so no onset is given. A clear window, in which it stays under 1 just above the plasmon, is looked for only where the plasmon lies under 5 eV.", "At 633 nm, depending on the polarisation, it reflects 45% along a, 42% along b and 39% along c, a contrast of 6 points.", "The absorption of a small sphere of it in water has no strong, clear peak between 0.5 and 5 eV, but rises to 53 μm² per μm³ by 5 eV. The sphere's plasmon needs ε₁ near −3.5 and a small ε₂.", "From 0.74 eV to 1.79 eV, ε₁ is negative for one polarisation and positive for another, and that is the widest of several such stretches. But to count as hyperbolic it has to be larger in size than ε₂ in both, and no such range is 0.05 eV wide. Within that stretch it comes nearest at 1.52 eV, where ε is 11 + 13i along a, 0.03 + 17i along b and −7.8 + 9.4i along c."]}, "run_times": {"this_property": ["r²SCAN single point with independent-particle optics (11 atoms, 256 k-points, 128-point k-mesh for the optics, 204 bands, k·p interpolation between the k-points): 4.3 min on 4 vCPUs (AMD EPYC)."]}}